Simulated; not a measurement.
{"formula": "C12H11Cl2HgNOS", "space_group": "P-1", "property": "refractive index and optical absorption", "method": {"name": "r²SCAN+rVV10 by independent particles, moved to HSE06's gap, without excitons, local fields, phonons or spin–orbit coupling", "program": "dft", "known_error": "In our tests on three crystals of molecules or rare-gas atoms the refractive index was 6 to 9% too high, partly because their relaxed cells are denser than the measured ones."}, "notes": ["Local fields, which are strong in a molecule or a molecular ion, would lower the index most along its bonds, and can halve the birefringence, though they hardly changed a carbonate's. If p, d or f levels of Hg form a band edge, spin–orbit coupling mixes them, which can brighten a weak or forbidden transition, though not one that parity forbids, and can shrink the spread between polarisations.", "The onsets rest on HSE06's gap, which is too narrow in such crystals, and leave out excitons, which lower a real edge and so take back much of that error, or reverse it. In our two tests, that gap lay 0.3 and 0.4 eV above the measured edge of absorption.", "The remaining notes are on the crystal's structure and ground state.", "In a crystal of molecules, the gap in r²SCAN+rVV10 was typically 35 to 45% narrower than by G₀W₀ in our tests."], "values": {"refractive_index_at_long_wavelengths": 1.87, "electronic_permittivity": 3.49, "refractive_index_at_589_nm": 1.93, "refractive_index_at_589_nm_by_polarisation": {"at 18° from b": 1.78, "at 51° from c": 1.93, "at 39° from c": 2.06}, "birefringence_at_long_wavelengths": 0.243, "birefringence_at_589_nm": 0.281, "abbe_number": 19, "onset_of_direct_absorption_at_1_per_μm_eV": 3.78, "onset_above_band_gap_eV": 0.15, "onset_of_direct_absorption_at_10_per_μm_eV": 3.94, "direct_absorption_at_589_nm_per_μm": 0, "efficiency_of_an_ideal_solar_cell_0.5_μm_thick_by_direct_absorption_percent": 0.4}, "structure": {"cell": {"a": 6.347, "b": 10.895, "c": 11.488, "alpha": 110.73, "beta": 99.26, "gamma": 107.82}, "sites": [["N", "2i", 0.222, 0.2001, 0.0181], ["H", "2i", 0.0321, 0.1663, 0.2637], ["H", "2i", 0.1295, 0.7268, 0.5951], ["H", "2i", 0.1048, 0.0657, 0.4601], ["H", "2i", 0.1963, 0.8217, 0.3807], ["H", "2i", 0.3417, 0.8688, 0.1008], ["H", "2i", 0.343, 0.8772, 0.8903], ["H", "2i", 0.2888, 0.5695, 0.4592], ["H", "2i", 0.3145, 0.8029, 0.251], ["H", "2i", 0.3293, 0.3265, 0.5706], ["H", "2i", 0.3514, -0.0099, 0.7035], ["H", "2i", 0.3933, 0.2214, 0.1965], ["Hg", "2i", 0.2525, 0.5286, 0.9088], ["C", "2i", 0.0222, 0.1768, 0.9324], ["C", "2i", 0.0233, 0.1689, 0.1699], ["C", "2i", 0.1829, 0.8562, 0.9157], ["C", "2i", 0.1828, 0.8516, 0.0348], ["C", "2i", 0.2258, 0.8616, 0.3072], ["C", "2i", 0.2245, 0.1978, 0.1353], ["C", "2i", 0.2735, 0.1108, 0.4482], ["C", "2i", 0.2978, 0.7731, 0.5838], ["C", "2i", 0.3604, 0.0202, 0.37], ["C", "2i", 0.3982, 0.2576, 0.5094], ["C", "2i", 0.3873, 0.6839, 0.5072], ["C", "2i", 0.423, 0.9203, 0.6451], ["O", "2i", 0.4107, 0.2251, 0.9831], ["S", "2i", 0.0697, 0.1926, 0.7923], ["Cl", "2i", 0.1856, 0.5189, 0.7004], ["Cl", "2i", 0.2885, 0.5366, 0.1186]], "relaxed_in": "r²SCAN+rVV10", "starting_structure": "a measured one from the Crystallography Open Database"}, "ground_state": {"method": "r²SCAN+rVV10", "program": "dft", "energy_above_hull_meV_per_atom": 269, "magnetic_order": "none"}, "notes_on_the_results": {"notes": ["Every transition is moved up by 0.84 eV, which makes the least direct gap 3.69 eV, as in HSE06. The band gap in HSE06 is 3.63 eV, and without phonons nothing is absorbed between the two.", "The transition across r²SCAN+rVV10's least direct gap, at Γ, is forbidden or nearly so: its Kane energy 2|p|²/m is under 0.01 eV. The first transition at that point whose mean Kane energy is 1 eV or more lies 0.78 eV higher.", "Some polarisation reaches 1 per μm at 3.73 eV, and at 4.19 eV all of them do, a spread of 0.46 eV. The first polarisation lies at 37° from b and the last at 43° from b, 78° apart.", "Up to 11 eV, the mean ε₂, smoothed by 0.1 eV, has peaks of 3.1 at 4.8 eV, 3.0 at 5.4 eV, 4.9 at 6.0 eV and 3.0 at 6.7 eV.", "The remaining notes are on the crystal's structure and ground state.", "Its volume ends 6% smaller than in the measured structure from which it began. The calculation leaves out thermal and zero-point expansion."]}, "run_times": {"this_property": ["HSE06 single point with band energies (58 atoms, 12 k-points, bands at 5 k-points): 32 s on 32 vCPUs (AMD EPYC).", "r²SCAN+rVV10 single point with independent-particle optics (58 atoms, 36 k-points, 18-point k-mesh for the optics, 264 bands, k·p interpolation between the k-points): 59 s on 16 vCPUs (Intel Xeon).", "r²SCAN+rVV10 single point with independent-particle optics (58 atoms, 36 k-points, 1 k-point for the optics, 85 empty bands): 56 s on 16 vCPUs (Intel Xeon).", "Together these used 48 vCPU-minutes."]}}